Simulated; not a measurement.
{"formula": "C2H8CaN8O6", "space_group": "C2/c", "property": "Bader charges", "method": {"name": "r²SCAN+rVV10, with Bader's analysis of the density", "program": "our DFT code", "known_error": "In our tests on over 100 crystals, our DFT code's and VASP's mean charges of an element differed by 0.01 e in the median, and by about 0.3 e at most, in perchlorates, where our DFT code's match a calculation with all the electrons."}, "notes": ["Sites are numbered by element in the order of the structure's list, and are given only where an element's atoms differ by 0.05 e or more.", "A Bader charge is not an oxidation state: in a salt it's usually smaller, and in an alloy it also counts how the atoms share the space.", "Our own script averages the atoms' charges, and gives any maximum of the density on a bond between two like atoms of a non-metal or metalloid to those atoms.", "The remaining notes are on the crystal's structure and ground state.", "The gap in r²SCAN+rVV10 is typically 20 to 30% too narrow, by our tests."], "structure": {"cell": {"a": 11.479, "b": 5.586, "c": 15.054, "beta": 107.07}, "sites": [["Ca", "4e", 0, 0.0196, 0.25], ["C", "8f", 0.0341, 0.1049, 0.4969], ["O", "8f", 0.1031, 0.2273, 0.6576], ["O", "8f", 0.1457, 0.3192, 0.2546], ["O", "8f", 0.1635, 0.2062, 0.8481], ["N", "8f", 0.0515, 0.1987, 0.4202], ["N", "8f", 0.0921, 0.2461, 0.5697], ["N", "8f", 0.1186, 0.3937, 0.4471], ["N", "8f", 0.1437, 0.4264, 0.5366], ["H", "8f", 0.1294, 0.4671, 0.2189], ["H", "8f", 0.152, 0.3588, 0.8766], ["H", "8f", 0.2339, 0.1279, 0.8905], ["H", "8f", 0.2344, 0.3097, 0.2793]], "relaxed_in": "r²SCAN+rVV10", "starting_structure": "a calculated one from the Materials Cloud three-dimensional crystals database, as copied in the data set Massive Atomic Diversity"}, "values": {"mean_charges_e": {"Ca": 1.68, "C": 1.03, "O": -1.07, "N": -0.29, "H": 0.63}, "charges_of_unlike_sites_e": {"O1": -0.68, "O2": -1.26, "O3": -1.28, "N1": -0.68, "N2": -0.21, "N3": -0.12, "N4": -0.14}, "mean_basin_volumes_Å3": {"Ca": 11.7, "C": 7.6, "O": 16.5, "N": 11.2, "H": 1.9}}, "ground_state": {"method": "r²SCAN+rVV10", "program": "our DFT code", "energy_above_hull_meV_per_atom": 331, "magnetic_order": "none"}, "run_times": {"this_property": ["Our DFT code, r²SCAN+rVV10 single point with Bader charges (50 atoms, 120 k-points): 27 s on 16 vCPUs (AMD EPYC)."]}}